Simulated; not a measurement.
{"material": "amorphous SiO₂/largely crystalline HfO₂ with an oxide layer of 75% B and 25% Li", "family": "dipole layers between amorphous silica and largely crystalline hafnia", "design": {"dopant": "Li", "codopant": "B", "share": 75}, "added_cations_1e14_per_cm2": {"B": 5.44, "Li": 1.81}, "method": "Learned potentials made this structure. NEP89 quenched the two films, and PET-MAD relaxed them, and then, with every mass set to 25 u, melted the middle of the stack at 5000 K, held it at 3200 K for 4.5 ps, cooled it to 1400 K in 9 ps and then to 100 K, and relaxed it. r²SCAN at 500 eV (PAW, Γ point, dipole correction) then relaxed it for up to 12 steps, towards 0.12 eV/Å. Atoms tagged 0 stayed where the potentials put them, and those tagged 2 moved as one body. The undoped stacks' and crystalline oxides' values were calculated beforehand in the DFT code, with the same PAW files. A threshold shift is the vacuum step of a blank, which is the same stack with a layer of HfO₂, less this stack's.", "check_against_measurements": "This method missed its check: for six elements, differences between mean shifts were 0.32 V off, where 0.25 was allowed and predicting no change gives 0.44. That supports a large change's direction, and not its size. The other quantities are unchecked. No measured shift was compared for B. No measured shift was compared for Li.", "limits": "There is no silicon channel, gate metal or fixed charge, and the layer was put at the interface by hand. The potentials have no explicit long-range electrostatics. PET-MAD's energies favour large dipoles more than r²SCAN's do, so it probably exaggerates differences between layers. The slab's free faces can set its gap. The melt's height is fixed by an assumed volume for each oxide, which the added thickness mostly repeats.", "note": "This is one small glass. Its step scatters from glass to glass by 0.6 to 1.2 V, depending on the layer, so only the mean of many is a prediction. A state's shares are as the DFT code divides it among the atoms, and another division would give other shares.", "zero_of_the_shifts": "The blank only adds HfO₂ to HfO₂, which should shift nothing, yet its vacuum step lies 0.26 ± 0.05 V from that of the stack with no layer, for an unknown cause. So the zero of these shifts is unsure by about that much, and those from the blank were mostly more negative than the measured ones.", "threshold_shift_of_all_cells_V": {"mean": -0.619, "standard_error": 0.096, "cells": 128, "mean_from_the_stack_with_no_layer": -0.355}, "r2SCAN": {"vacuum_step_hafnia_less_silica_eV": -1.977, "slab_gap_eV": 3.038, "highest_filled_state_shares": {"Si": 0.03, "O": 0.96, "Hf": 0.0, "B": 0.0, "Li": 0.0}, "lowest_empty_state_shares": {"Si": 0.0, "O": 0.38, "Hf": 0.62, "B": 0.0, "Li": 0.0}, "threshold_shift_V": 0.817, "largest_force_left_eV_per_angstrom": 0.093, "dopants": {"B": {"effective_coordination_number": 2.94, "oxygen_bond_angstrom": 1.37, "share_of_its_oxygens_on_Si": 0.13, "share_of_its_oxygens_on_Hf": 0.8}, "Li": {"effective_coordination_number": 3.25, "oxygen_bond_angstrom": 2.028, "share_of_its_oxygens_on_Si": 0.29, "share_of_its_oxygens_on_Hf": 0.71}}, "Si_O_Si_bridges": 47, "oxygens_on_one_Si": 3, "O_O_bonds": 0}, "structure_from_the_learned_potentials": {"cell_angstrom": [10.5, 10.5, 29.0], "elements": "Si Si O O Si O Si O Si Si O O O O O O Si O O Si O O Si O O O O O Si O O O O Si O O Si Si O O Si O Si Si O O Si Si O O O O O O Si O O O O O O O Si O O Si O Si Si O O Si O O O O O O Hf O Hf O O O Hf O O O O O O O Hf O O Hf O O O Hf O Hf Hf Hf Hf O Hf O Hf Hf O Hf O O O O O Hf O O Hf Hf O O Hf Hf O O O O O O O O O Hf Hf O O O Hf O Hf Hf O O O O B B B B O O B B O O O Li O Li", "tags": "010100001110000111011110010011111110011000011100010101100011100111101110222111122111211111221222111121221221211221212112212121111211122211211112111111111111111111", "positions_angstrom": [[4.026, 0.804, 6.351], [8.399, 4.335, 13.383], [7.85, 9.579, 5.505], [7.697, 6.641, 10.343], [6.425, 9.243, 6.262], [7.815, 1.216, 8.718], [9.622, 6.257, 6.18], [5.628, 2.714, 8.998], [4.773, 7.865, 11.023], [2.721, 2.51, 10.905], [1.34, 5.49, 11.838], [0.784, 2.546, 5.66], [5.471, 4.987, 5.711], [0.204, 5.222, 5.479], [9.85, 6.064, 7.798], [5.4, 7.645, 9.541], [6.828, 1.96, 9.816], [1.814, 9.933, 9.742], [6.724, 6.075, 7.772], [6.438, 6.402, 9.327], [10.345, 4.458, 9.948], [3.655, 3.767, 10.507], [0.391, 4.219, 11.474], [9.876, 7.841, 5.833], [8.093, 5.905, 5.67], [4.445, 9.429, 11.254], [2.8, 4.302, 5.599], [1.184, 4.244, 7.672], [7.487, 7.019, 11.938], [8.062, 0.508, 12.506], [1.632, 6.237, 9.296], [2.277, 1.966, 9.458], [7.231, 3.201, 13.211], [4.718, 4.005, 9.3], [5.671, 5.124, 9.932], [3.598, 0.368, 7.884], [8.024, 10.09, 8.628], [1.868, 6.648, 10.854], [5.894, 7.39, 12.108], [4.524, 2.376, 6.194], [1.084, 0.961, 5.963], [5.212, 10.276, 5.878], [9.383, 9.387, 6.074], [8.647, 9.787, 11.635], [9.707, 4.028, 12.504], [3.503, 1.418, 11.806], [1.238, 4.073, 6.06], [2.177, 0.593, 8.673], [4.113, 4.438, 7.852], [6.043, 1.155, 11.033], [6.049, 7.687, 5.864], [3.4, 7.022, 11.174], [2.629, 0.649, 5.482], [8.072, 9.555, 10.132], [7.034, 1.796, 12.259], [6.734, 9.429, 7.864], [9.28, 9.691, 7.68], [1.032, 0.646, 7.551], [7.772, 2.692, 10.908], [1.36, 2.933, 11.636], [0.889, 7.9, 11.116], [10.432, 10.447, 5.381], [4.257, 4.004, 6.294], [3.09, 1.535, 17.367], [7.86, 5.81, 12.936], [1.116, 9.479, 11.136], [10.211, 10.16, 11.445], [0.467, 5.274, 8.692], [3.632, 10.381, 12.256], [8.37, 8.339, 12.338], [2.113, 9.832, 12.373], [6.55, 6.152, 6.177], [5.456, 9.898, 22.807], [7.922, 8.478, 21.464], [2.907, 10.021, 22.92], [8.444, 0.657, 15.55], [7.987, 7.561, 16.476], [0.109, 1.136, 20.872], [4.421, 5.577, 16.24], [10.43, 10.049, 22.963], [9.758, 1.475, 22.61], [10.168, 9.495, 18.359], [7.22, 9.533, 18.443], [2.094, 6.487, 19.2], [9.525, 4.812, 22.477], [6.988, 2.753, 16.568], [10.443, 0.936, 14.286], [0.985, 2.982, 19.266], [3.676, 3.049, 19.713], [0.237, 8.315, 20.886], [3.018, 6.679, 22.848], [7.946, 4.627, 21.293], [3.864, 1.178, 19.138], [0.522, 3.138, 22.756], [8.391, 6.504, 22.938], [6.678, 10.083, 21.237], [4.714, 6.502, 18.166], [0.61, 4.166, 16.521], [5.319, 5.179, 20.778], [3.791, 8.964, 15.824], [5.486, 1.422, 21.001], [5.418, 8.343, 18.678], [4.161, 8.361, 22.358], [1.851, 3.134, 21.231], [2.346, 2.97, 16.256], [2.674, 8.388, 20.944], [1.563, 10.084, 21.314], [5.745, 8.3, 16.482], [4.213, 1.175, 22.611], [0.101, 1.079, 18.634], [4.047, 3.832, 15.394], [9.583, 8.154, 22.515], [0.331, 6.564, 22.819], [10.395, 6.892, 18.229], [2.752, 4.926, 21.003], [1.823, 10.179, 15.097], [5.739, 1.865, 23.619], [3.944, 4.945, 19.211], [2.085, 1.972, 14.517], [8.609, 3.084, 23.319], [6.887, 6.453, 21.42], [8.713, 7.98, 18.224], [7.997, 0.994, 21.889], [2.812, 4.666, 17.532], [4.281, 5.062, 22.512], [7.147, 0.619, 17.095], [1.533, 8.367, 16.412], [5.496, 8.034, 20.721], [9.126, 4.342, 18.085], [3.438, 3.139, 22.681], [1.845, 10.321, 19.249], [7.409, 6.885, 19.314], [3.636, 7.131, 15.28], [5.51, 6.891, 22.794], [2.691, 1.27, 21.089], [1.645, 6.588, 21.25], [9.259, 3.134, 16.519], [8.684, 1.465, 18.166], [5.97, 4.417, 23.299], [0.228, 5.01, 20.782], [1.487, 8.365, 18.442], [5.006, 10.071, 19.665], [0.562, 4.903, 18.405], [6.799, 2.932, 22.379], [10.072, 9.423, 15.485], [8.812, 4.191, 14.935], [5.699, 1.736, 18.164], [6.274, 6.086, 15.713], [6.688, 7.29, 16.153], [5.29, 0.448, 14.355], [6.047, 2.948, 17.573], [0.906, 9.284, 15.639], [5.443, 0.197, 15.696], [0.39, 1.746, 16.814], [1.292, 0.917, 14.561], [9.609, 0.176, 15.071], [5.908, 1.354, 13.611], [5.603, 4.163, 17.965], [3.562, 8.891, 17.81], [5.841, 3.064, 14.617], [4.251, 10.137, 13.8], [7.436, 5.022, 18.643]]}, "structure_after_r2SCAN": {"cell_angstrom": [10.5, 10.5, 29.0], "elements": "Si Si O O Si O Si O Si Si O O O O O O Si O O Si O O Si O O O O O Si O O O O Si O O Si Si O O Si O Si Si O O Si Si O O O O O O Si O O O O O O O Si O O Si O Si Si O O Si O O O O O O Hf O Hf O O O Hf O O O O O O O Hf O O Hf O O O Hf O Hf Hf Hf Hf O Hf O Hf Hf O Hf O O O O O Hf O O Hf Hf O O Hf Hf O O O O O O O O O Hf Hf O O O Hf O Hf Hf O O O O B B B B O O B B O O O Li O Li", "tags": "010100001110000111011110010011111110011000011100010101100011100111101110222111122111211111221222111121221221211221212112212121111211122211211112111111111111111111", "positions_angstrom": [[4.026, 0.804, 6.351], [8.404, 4.482, 13.29], [7.85, 9.579, 5.505], [7.675, 6.779, 10.28], [6.425, 9.243, 6.262], [7.815, 1.216, 8.718], [9.622, 6.257, 6.18], [5.628, 2.714, 8.998], [4.744, 7.917, 10.974], [2.718, 2.544, 10.863], [1.359, 5.512, 11.827], [0.784, 2.546, 5.66], [5.471, 4.987, 5.711], [0.204, 5.222, 5.479], [9.85, 6.064, 7.798], [5.336, 7.658, 9.489], [6.84, 1.977, 9.795], [1.808, 9.96, 9.77], [6.724, 6.075, 7.772], [6.413, 6.44, 9.303], [10.345, 4.472, 9.95], [3.66, 3.797, 10.491], [0.41, 4.245, 11.464], [9.876, 7.841, 5.833], [8.093, 5.905, 5.67], [4.466, 9.488, 11.226], [2.8, 4.302, 5.599], [1.184, 4.244, 7.672], [7.463, 7.148, 11.869], [8.087, 0.625, 12.534], [1.622, 6.254, 9.291], [2.281, 1.987, 9.425], [7.267, 3.329, 13.16], [4.737, 4.021, 9.291], [5.688, 5.146, 9.929], [3.598, 0.368, 7.884], [8.024, 10.09, 8.628], [1.85, 6.684, 10.841], [5.864, 7.452, 12.058], [4.524, 2.376, 6.194], [1.084, 0.961, 5.963], [5.212, 10.276, 5.878], [9.383, 9.387, 6.074], [8.656, 9.885, 11.661], [9.735, 4.08, 12.501], [3.484, 1.451, 11.775], [1.238, 4.073, 6.06], [2.177, 0.593, 8.673], [4.113, 4.438, 7.852], [6.093, 1.168, 11.02], [6.049, 7.687, 5.864], [3.369, 7.094, 11.164], [2.629, 0.649, 5.482], [8.122, 9.619, 10.15], [7.054, 1.907, 12.224], [6.734, 9.429, 7.864], [9.28, 9.691, 7.68], [1.032, 0.646, 7.551], [7.765, 2.768, 10.863], [1.36, 2.95, 11.606], [0.855, 7.924, 11.115], [10.432, 10.447, 5.381], [4.257, 4.004, 6.294], [3.031, 2.04, 17.309], [7.861, 5.916, 12.8], [1.118, 9.497, 11.165], [10.238, 10.208, 11.533], [0.467, 5.274, 8.692], [3.643, 10.425, 12.224], [8.316, 8.451, 12.356], [2.159, 9.805, 12.381], [6.55, 6.152, 6.177], [5.341, 10.415, 22.711], [7.806, 8.996, 21.369], [2.791, 10.538, 22.824], [8.413, 1.307, 15.485], [7.886, 8.086, 16.361], [-0.005, 1.657, 20.782], [4.413, 5.978, 16.158], [10.314, 10.566, 22.868], [9.642, 1.992, 22.515], [10.064, 9.992, 18.268], [7.118, 10.027, 18.301], [1.996, 6.992, 19.102], [9.41, 5.329, 22.382], [6.895, 3.246, 16.48], [10.386, 1.521, 14.178], [0.89, 3.499, 19.182], [3.59, 3.573, 19.647], [0.116, 8.824, 20.79], [2.902, 7.196, 22.752], [7.831, 5.144, 21.198], [3.804, 1.705, 19.072], [0.406, 3.655, 22.661], [8.275, 7.022, 22.842], [6.562, 10.6, 21.142], [4.676, 6.975, 18.089], [0.52, 4.619, 16.471], [5.205, 5.692, 20.692], [3.637, 9.32, 15.73], [5.37, 1.94, 20.906], [5.322, 8.838, 18.564], [4.046, 8.878, 22.263], [1.736, 3.651, 21.136], [2.295, 3.459, 16.187], [2.558, 8.905, 20.849], [1.447, 10.602, 21.218], [5.611, 8.729, 16.356], [4.098, 1.692, 22.515], [0.016, 1.567, 18.558], [4.042, 4.235, 15.333], [9.468, 8.671, 22.42], [0.215, 7.081, 22.724], [10.302, 7.403, 18.108], [2.636, 5.443, 20.908], [1.737, 10.694, 14.935], [5.623, 2.382, 23.523], [3.812, 5.47, 19.117], [2.049, 2.494, 14.439], [8.493, 3.601, 23.224], [6.772, 6.97, 21.325], [8.617, 8.49, 18.107], [7.881, 1.512, 21.794], [2.768, 5.154, 17.41], [4.165, 5.579, 22.417], [7.048, 1.133, 16.998], [1.418, 8.926, 16.303], [5.372, 8.543, 20.622], [8.998, 4.829, 17.998], [3.322, 3.656, 22.586], [1.736, 10.822, 19.162], [7.325, 7.409, 19.216], [3.481, 7.494, 15.251], [5.394, 7.408, 22.699], [2.576, 1.787, 20.994], [1.529, 7.106, 21.154], [9.192, 3.549, 16.452], [8.609, 1.957, 18.087], [5.854, 4.934, 23.203], [0.102, 5.534, 20.69], [1.385, 8.866, 18.345], [4.939, 10.582, 19.56], [0.39, 5.395, 18.314], [6.683, 3.449, 22.284], [9.968, 10.001, 15.358], [8.766, 4.533, 14.85], [5.638, 2.251, 18.104], [6.233, 6.553, 15.576], [6.597, 7.768, 16.026], [5.253, 0.726, 14.312], [5.96, 3.452, 17.481], [0.802, 9.838, 15.5], [5.37, 0.655, 15.671], [0.354, 2.191, 16.744], [1.235, 1.455, 14.446], [9.54, 0.771, 14.955], [5.864, 1.574, 13.509], [5.504, 4.666, 17.852], [3.45, 9.333, 17.74], [5.781, 3.364, 14.486], [4.275, 10.31, 13.788], [7.298, 5.57, 18.469]]}, "run_times": ["melt and quench of 2 cells with the learned potential PET-MAD, 64 runs (162 atoms): 2,270 to 5,914 s each on 4 vCPUs (AMD EPYC, Intel Xeon).", "r²SCAN relaxation, 128 runs (162 atoms): 100 to 643 s each on 16 vCPUs (AMD EPYC, Intel Xeon).", "HSE06 single point, 4 runs (162 atoms): 391 to 588 s each on 16 vCPUs (AMD EPYC)."]}